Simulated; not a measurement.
{"property": "migration barrier, by several methods", "host": "InGaZnO4", "host_structure": "ordered crystalline", "defect": "interstitial Li", "charge": 1, "unpaired_electrons": 0, "definition": "The highest point of the lowest path that was found on which the guest can travel without end in at least one direction, counted from the defect's lowest form (a form is a relaxed local minimum), at a fixed charge and spin. As for diffusion in equilibrium, the path needn't pass through that form, though a guest that starts there has to get out of it first. The guest may take a host atom's site while that atom stays beside it (within 3.3 Å for the lowest form, unless the path has a lower one, and about 4.6 Å on the way, or 0.3 Å more in the larger cell). It leaves out the energy to form the defect, and any trapping at others. That path is r²SCAN's, for travel along [0 1 0]. Only this charge was tried. It needn't be the stable one at a given Fermi level.", "in_every_method": "The structures are r²SCAN's, in fixed supercells on the host's r²SCAN lattice, and the other methods' values are at those. A method shares the doubts of those that it builds on. There is no zero-point, thermal or spin–orbit term, and the two functionals have no added dispersion term. The values are for supercells with no spin polarisation, and a state with opposite moments on two parts of the defect can be lower. A charged cell has a uniform background, and no correction, which would nearly cancel in a barrier.", "check_against_measurements": "The only measured barriers of interstitials in oxides were of H, Li and He in TiO₂, SnO₂ and In₂O₃. The methods agreed far better with each other than with those. The search can miss a lower form or path, which no later method would mend, and a measured barrier can include trapping or be along a harder direction.", "methods": [{"method": "r²SCAN", "program": "dft", "how": "Plane-wave PAW DFT, on the host's r²SCAN lattice, with the supercell fixed and all atoms free. Forms were relaxed from many starts and joined by climbing-image elastic bands, in r²SCAN at 420 eV, in 84 sites with one mean-value k-point. The search then went on from its low forms and hops in 252 sites with one mean-value k-point. In all it took 121 relaxations and 75 bands in r²SCAN. r²SCAN's barrier is from single points on the deciding structures, at 520 eV with 2×2×2 k-points. Those runs were made earlier, and aren't among the times below.", "known_error": "It missed 5 measured barriers in oxides by 0.42 eV on average (at worst 1.16 too low).", "barrier_eV": 0.35}, {"method": "HSE06", "program": "dft", "how": "r²SCAN's value, plus the change from r²SCAN to HSE06 in self-consistent single points, in 84 sites at 520 eV with one mean-value k-point.", "known_error": "It missed 5 measured barriers in oxides by 0.44 eV on average (at worst 1.17 too low).", "barrier_eV": 0.31}, {"method": "RPA+ on r²SCAN's orbitals", "program": "dft", "how": "r²SCAN's value, plus the change from r²SCAN to exact exchange with random-phase correlation and a local short-range correction, evaluated once on r²SCAN's orbitals. That is for the whole cell of 84 sites at 500 eV, without the cores' correlation, at the one k-point (½, ½, 0).", "known_error": "It missed 5 measured barriers in oxides by 0.47 eV on average (at worst 1.16 too low). Another k-point moved its change by up to 0.24 eV in a test with a small gap, and by 0.03 or less in four others.", "barrier_eV": 0.34, "each_run_with_its_scf": ["19.5 minutes on 32 vCPUs, with 23 GiB", "20.0 minutes on 32 vCPUs, with 23 GiB"]}, {"method": "RPA+ on HSE06's orbitals", "program": "dft", "how": "HSE06's value, plus the change from HSE06 to exact exchange with random-phase correlation and a local short-range correction, evaluated once on HSE06's orbitals. That is for the whole cell of 84 sites at 500 eV, without the cores' correlation, at the one k-point (½, ½, 0).", "known_error": "It missed 5 measured barriers in oxides by 0.47 eV on average (at worst 1.16 too low). Other k-points moved its change by up to 0.05 eV in five hops in Si and Ge.", "barrier_eV": 0.33, "each_run_with_its_scf": ["25.6 minutes on 32 vCPUs, with 36 GiB", "28.2 minutes on 32 vCPUs, with 36 GiB"]}, {"method": "CCSD(T) embedded in RPA+", "program": "dft", "how": "The value in RPA+ on HSE06's orbitals, plus the change when coupled cluster with singles, doubles and perturbative triples replaces it for 52 electrons on and around 1 Li, 5 O and 1 Zn, in the same cell and at the same k-point. It keeps about 8 to 11 virtual natural orbitals for each occupied one, with an MP2 correction for more. The rest of the crystal stays in RPA+.", "known_error": "It missed 5 measured barriers in oxides by 0.46 eV on average (at worst 1.13 too low). A larger region or more virtual orbitals moved it by up to 0.03 eV in five simple closed-shell hops.", "barrier_eV": 0.34, "each_run_with_its_scf_and_rpa": ["56.7 minutes on 32 vCPUs, with 36 GiB", "56.6 minutes on 32 vCPUs, with 36 GiB"]}], "warnings_in_those_runs": {"correlation_precision": "With these settings, the correlated method runs partly below double precision."}, "structures": {"about": "r²SCAN's places in the smaller cell, in Å, of the atoms near the change, at the minimum and then at the saddle, where like atoms are paired by nearness. The saddle needn't lie beside the minimum, so the arrows needn't show a single hop, and an atom's periodic image may be nearer to the guest than the place that is shown. A star marks CCSD(T)'s region.", "unit_cell_ang": [[5.758, 0.0, 0.0], [0.0, 3.296, 0.0], [-2.003, 0.0, 8.598]], "supercell_ang": [[3.755, 0.0, 8.598], [-5.758, 9.887, 0.0], [-5.758, -9.887, 0.0]], "atoms": ["Li* 0.00 0.00 0.00 → 2.32 0.77 0.16", "O* 0.85 1.57 0.75 → 0.88 1.61 0.80", "O* 3.79 0.00 0.67 → 3.88 0.00 0.61", "O* 1.88 0.00 -1.52 → 2.01 0.08 -1.51", "O* 0.85 -1.57 0.75 → 0.94 -1.53 0.90", "O* -1.88 0.00 0.64 → -1.97 0.00 0.74", "Zn* 0.99 1.76 -1.30 → 0.82 1.72 -1.32", "Ga 3.76 0.00 -1.27 → 3.92 -0.04 -1.40", "Zn 0.99 -1.76 -1.30 → 0.99 -1.59 -1.11", "O -1.02 1.61 -1.46 → -1.12 1.60 -1.55", "O -1.02 -1.61 -1.46 → -1.02 -1.60 -1.50", "Ga -2.04 0.00 -1.37 → -1.95 -0.02 -1.11", "In 1.91 0.00 1.88 → 1.75 -0.09 2.43", "In -1.03 -1.69 1.89 → -1.02 -1.68 1.82", "In -1.03 1.68 1.89 → -1.02 1.67 1.81", "O 2.85 1.67 2.81 → 2.87 1.66 2.79", "O -0.06 0.00 2.93 → -0.28 0.01 2.99", "O 3.79 3.29 0.66 → 3.78 3.26 0.64", "In 1.86 3.29 1.76 → 1.86 3.30 1.78", "In 4.75 1.65 1.77 → 4.77 1.64 1.75", "O 4.69 1.65 -1.48 → 4.74 1.66 -1.51", "O 1.98 3.36 -1.59 → 1.94 3.29 -1.57", "Ga 3.82 3.32 -1.29 → 3.80 3.30 -1.31"]}, "run_times": ["r²SCAN single point, in the DFT code, 2 runs (85 atoms): 10 s each on 16 vCPUs (AMD EPYC).", "HSE06 single point, in the DFT code, 2 runs (85 atoms): 48 s each on 16 vCPUs (AMD EPYC).", "RPA+ single point on r²SCAN's orbitals, in the DFT code, 2 runs (85 atoms): 1,171 to 1,200 s each on 32 vCPUs (AMD EPYC).", "RPA+ single point on HSE06's orbitals, in the DFT code, 2 runs (85 atoms): 1,539 to 1,695 s each on 32 vCPUs (AMD EPYC).", "CCSD(T) within RPA+ single point on HSE06's orbitals, in the DFT code, 2 runs (85 atoms): 3,397 to 3,405 s each on 32 vCPUs (AMD EPYC)."]}